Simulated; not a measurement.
{"formula": "Sn4SbP2", "space_group": "R-3m", "property": "Mössbauer parameters", "of": {"nucleus": "119Sn"}, "method": {"name": "r²SCAN+rVV10", "program": "dft", "known_error": "In our tests its isomer shifts missed 27 measured ones by 0.12 mm/s on average, and its splittings were typically a quarter off, and too large for tin(II)."}, "notes": ["The parameters are for atoms at rest. Velocities are for the γ ray of 23.87 keV. The splitting has the sign of eQVzz, for the excited level's tabulated quadrupole moment Q of −132 mb (Stone, IAEA, INDC(NDS)-0833, 2021). A site's number counts its element's sites in the structure's order.", "The isomer shift is against CaSnO₃ or SnO₂, from the density at the nucleus by a straight line that is fitted to the measured shifts of 27 sites. How well it ranks similar crystals hasn't been tested.", "Spin–orbit coupling is left out, which can move the gradients at and beside Sn and Sb. In our tests it moved some heavy elements' by next to nothing, and Bi's in Bi₂Se₃ by over half."], "structure": {"cell": {"a": 4.088, "c": 36.157}, "sites": [["Sn", "6c", 0, 0, 0.1356], ["Sn", "6c", 0, 0, 0.2827], ["Sb", "3a", 0, 0, 0], ["P", "6c", 0, 0, 0.4323]], "relaxed_in": "r²SCAN+rVV10", "starting_structure": "a calculated one from the Open Quantum Materials Database"}, "values": {"sites": {"Sn1": {"isomer_shift_mm_per_s": 2.54, "quadrupole_splitting_mm_per_s": 0.43, "Vzz_1e21_V_per_m2": -5.24, "asymmetry": 0, "Vzz_axis": "along c"}, "Sn2": {"isomer_shift_mm_per_s": 2.9, "quadrupole_splitting_mm_per_s": -0.06, "Vzz_1e21_V_per_m2": 0.75, "asymmetry": 0, "Vzz_axis": "along c"}}, "mean_isomer_shift_mm_per_s": 2.72}, "ground_state": {"method": "r²SCAN+rVV10", "program": "dft", "energy_above_hull_meV_per_atom": 49, "magnetic_order": "none"}, "notes_on_the_results": {"notes": ["By Löwdin's projections, Sn1's valence shell holds 1.57 s and 2.21 p electrons, of which the p orbital along the axis of Vzz holds 0.79 electrons, and the two across it 0.71 each on average; Sn2's valence shell holds 1.68 s and 2.10 p electrons, of which the p orbital along the axis of Vzz holds 0.69 electrons, and the two across it 0.70 each on average. These counts move charge from anions to cations, so they compare only between sites with like neighbours, and to about 0.03 electron. In our tests an imbalance of under 0.2 electron followed the gradient poorly. In a few test crystals an s electron was worth about +3.6 mm/s of shift, and a p electron −0.4."]}, "run_times": {"this_property": ["r²SCAN+rVV10 single point with electric field gradients, 2 runs (7 atoms): 6 s (1,250 k-points) and 11 s (2,646 k-points) on 16 vCPUs (AMD EPYC).", "r²SCAN+rVV10 single point (7 atoms, 675 k-points): 21 s on 4 vCPUs (AMD EPYC).", "Together these used 5.9 vCPU-minutes."]}}